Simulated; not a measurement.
{"formula": "La2O2Te", "space_group": "I4/mmm", "property": "point defect", "of": {"defect": "O vacancy"}, "method": {"name": "r²SCAN supercell at one k-point, searched from several starting structures in PBEsol, corrected for its size, and set against HSE06's band edges", "program": "VASP 6.6.1, with our DFT code for the band edges and the permittivity, and pydefect 0.10.1 for the correction", "known_error": "Seven anion vacancies' levels were 0.6 eV from measured ones on average; formation energies were 0.5 eV off for Schottky and Frenkel pairs, nearly all in halides, and a like calculation of neutral oxygen vacancies was 0.8 eV off."}, "notes": ["Charges from +2 to 0 were calculated, in a supercell of 60 atoms whose images lie 11.7 Å apart. There, at one mean-value k-point, away from Γ, VASP relaxed five defect structures with PBEsol, and then, with r²SCAN, the best at each charge that the defect held. A relaxation stops, often at its first step in the second functional, once it is predicted to gain under 4 meV more in the first or 8 meV in the second, and that gain is counted. One that runs out of steps may have up to 50 meV left. The size correction (after Kumagai and Oba) uses a static permittivity of 16 to 24 by axis.", "The remaining notes are on the crystal's structure and ground state.", "The gap in r²SCAN is typically 20 to 30% too narrow, by our tests.", "With spin–orbit coupling a gap in r²SCAN is usually too narrow, so it needn't be nearer the real one than the gap without."], "caution": "Some of these results are doubtful; see the notes after them.", "structure": {"cell": {"a": 4.131, "c": 13.159}, "sites": [["La", "4e", 0, 0, 0.3409], ["O", "4d", 0, 0.5, 0.25], ["Te", "2a", 0, 0, 0]], "relaxed_in": "r²SCAN", "starting_structure": "a measured one from the Crystallography Open Database"}, "values": {"host_band_gap_eV": 2.78, "stable_charges": [2, 1, 0], "further_charges_may_be_stable": true, "transition_levels": [{"charges": "+2/+1", "above_valence_band_eV": 0.94, "below_conduction_band_eV": 1.84}, {"charges": "+1/0", "above_valence_band_eV": 2.06, "below_conduction_band_eV": 0.72}], "formation_energy_with_fermi_level_at_valence_band_top_eV": {"+2": -2.62, "+1": -1.69, "0": 0.37}, "formation_energy_with_fermi_level_in_mid_gap_eV": -0.3, "growth_for_these_energies": {"favours_the_defect": "most", "chemical_potentials_from_elements_at_0_K_eV": {"O": -6.42}, "in_equilibrium_with": ["elemental La", "solid LaTe from the Materials Project"]}, "opposite_growth": {"chemical_potentials_from_elements_at_0_K_eV": {"O": -2.1}, "in_equilibrium_with": ["elemental Te", "solid La₆TeO₁₂ (structure by analogy)"], "adds_to_formation_energy_eV": 4.32}, "unpaired_electrons": {"+2": 0, "+1": 1, "0": 0}, "capture_of_a_carrier": {"charge_before": 2, "captures": "electron", "zero_phonon_line_eV": 1.84, "relaxation_energy_eV": 0.62, "mean_phonon_energy_meV": 33, "huang_rhys_factor": 18.7, "classical_barrier_to_nonradiative_capture_eV": 0.6, "emission_peak_if_radiative_eV": 1.22, "emission_width_at_300_K_eV": 0.45}}, "ground_state": {"method": "r²SCAN", "program": "our DFT code", "energy_above_hull_meV_per_atom": 0, "magnetic_order": "none"}, "notes_on_the_results": {"notes": ["Aligned by the mean electrostatic potential, HSE06's valence-band top lies 0.24 eV below r²SCAN's, and its conduction-band bottom 0.06 eV above r²SCAN's, whose gap is 2.47 eV with the supercell's settings. These values leave out spin–orbit coupling, which narrows the ground state's gap by 0.19 eV. Unless it is said below, a deep level stays put while those edges move, so its depth changes by that edge's shift.", "At a charge of +2, its 4 nearest La (at first 2.39 Å away) move about 0.25 Å outwards. At a charge of +1, with one unpaired electron and 91% of the atoms' spin on four La, its 4 nearest La (at first 2.39 Å away) move about 0.1 Å outwards. At a charge of 0, its 4 nearest La (at first 2.39 Å away) move about 0.05 Å outwards.", "At a charge of +2 the defect can capture an electron from the conduction-band bottom, which frees 1.84 eV. The atoms then move, by 3.0 amu^½ Å in mass-weighted distance, and give 0.62 eV to phonons, so the emission peaks at 1.22 eV. Of that relaxation, 0.23 eV is the correction for the cell's size, mostly for the ions' polarisation beyond it. The motion and its forces are only those within the cell. By the forces that set off that motion, the phonons' mean energy is 33 meV, and so the Huang–Rhys factor is 19. That makes the band 0.34 eV wide at half its height in the cold, and 0.45 eV at 300 K. The two states' parabolas cross 0.60 eV up, which is the classical barrier to capture without light. Any error in HSE06's gap passes into these energies. Stiff modes rule the phonons' mean energy, so the Huang–Rhys factor is a lower bound. In our tests in GaN, this method's emission peaks were 0.15 to 0.9 eV too low.", "Much of the conduction-band bottom lies on La, whose 4f levels r²SCAN misplaces, so the defect's levels are less sure than usual. No run was made at a negative charge, since the search stops where PBEsol shows no level of the defect's own for more electrons, so such a state isn't ruled out.", "O₂ is taken as no richer than at 1000 K and 1 bar, and all else is at 0 K. With the Fermi level less than 1.69 eV above the valence-band top its energy is below zero, so it would form until it had pushed the Fermi level back.", "HSE06 often makes so wide a gap too narrow, by a few tenths of an eV or, in the widest, by over 2 eV, so levels may lie further from one edge or both than is given, and one just inside the true gap may be missed. The edges' error also passes into the formation energies of charged states, and of those with a shallow or localised carrier."]}, "run_times": {"this_property": ["Our DFT code, r²SCAN single point (5 atoms, 100 k-points): 5 s on 4 vCPUs (AMD EPYC).", "Our DFT code, HSE06 single point with band energies (5 atoms, 147 k-points, bands at 4 k-points): 54 s on 16 vCPUs (AMD EPYC).", "Our DFT code, r²SCAN single point with band energies (5 atoms, 147 k-points, bands at 4 k-points): 6 s on 4 vCPUs (AMD EPYC).", "Our DFT code, r²SCAN DFPT Γ-point phonons, permittivity and Born charges with their ground state (5 atoms, 147 k-points, further k-points of its own for the field's response): 46 s on 4 vCPUs (AMD EPYC).", "pydefect, finite-size charge corrections, 7 runs: 2 to 3 s each on 4 vCPUs, summing to 17 s.", "Its runs, timed or not, include those on the perfect crystal, and any on an element, but not those behind its hull of competing phases."]}}